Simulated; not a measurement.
{"formula": "Sr2Ca6Mn8O23", "space_group": "Pmm2", "property": "relaxed structure and formation energy", "method": {"name": "r²SCAN+U (U = 1.7 eV on Mn)", "program": "dft", "known_error": "On oxides and halides with a U in our tests, it missed measured formation enthalpies by 0.03 eV per atom and volumes by 1% on average. Its competing phases and elements may have used any of our builds. Put on one zero, their energies agreed within 0.13 meV per atom in nine of ten, but about one magnetic run in fifty ended in another state."}, "notes": ["A learned potential took the relaxation's first steps, and DFT finished it. No distortion of lower symmetry was looked for, except any that an order of spins or orbitals brings, so the crystal may be unstable against one.", "The hull is built from a list of measured and predicted phases of these elements, in the same method. Most of those were relaxed by a learned potential and then loosely by DFT, which in a few left the potential's cell as it was.", "The energies of the metals with a U, and of O₂, F₂ and Cl₂, each have a shift that is fitted to measured formation enthalpies.", "The states at the Fermi level are averaged over about 0.1 eV.", "A label such as Ca1 counts that element's sites, in the structure's order.", "The formation energy is relative to fcc Sr (ferromagnetic in r²SCAN, unlike the real metal; the moments lower that metal by about 8 meV per Sr atom), fcc Ca, Mn's fitted energy and O₂'s fitted energy.", "A non-collinear magnetic order, of which none was calculated, may be lower.", "r²SCAN+U can choose the wrong magnetic order, or give one to a crystal that really has none."], "caution": "Some of these results are doubtful; see the notes after them.", "values": {"formation_energy_eV_per_atom": -2.524, "energy_above_hull_meV_per_atom": 56, "band_gap_eV": 0.0, "states_at_fermi_level_per_eV_per_atom": 0.07, "unenhanced_sommerfeld_coefficient_mJ_per_K2_per_mol_of_atoms": 0.16, "density_g_per_cm3": 4.75, "volume_Å3_per_atom": 10.96, "magnetic_order": "ferrimagnetic", "kind_of_order_is_decided_in_this_method": false, "net_moment_μB_per_formula_unit": 20.0, "dimensions_of_bonding": 3, "is_polar": true, "nearest_neighbours_Å": {"Mn–O": 1.83, "Ca–O": 2.39, "Sr–O": 2.47}, "neighbours": {"Sr": "11 O at 2.47 to 2.94 Å", "Ca1": "11 O at 2.39 to 2.92 Å", "Ca2": "10 O at 2.39 to 2.95 Å [2 more O at 3.06 Å]", "Ca3": "12 O at 2.39 to 3.10 Å [distorted CaO₁₂ cuboctahedron]", "Mn1, Mn2 and Mn3": "6 O at 1.88 to 1.95 Å [MnO₆ octahedron, angles 87 to 94°]", "Mn4": "5 O (1 at 1.83, 1 at 1.86 and 3 at 1.90 Å) [MnO₅ square pyramid]", "O1, O2 and O11": "2 Mn at 1.90 to 1.95 Å (159 to 166° apart), 2 Ca at 2.39 to 2.51 Å and 2 Sr at 2.83 to 2.94 Å", "O3 and O8": "2 Mn at 1.89 to 1.90 Å (158 to 163° apart), 2 Sr at 2.47 Å and 2 Ca at 2.85 to 2.90 Å", "O4, O5, O6, O7 and O9": "2 Mn at 1.83 to 1.91 Å (152 to 159° apart) and 4 Ca (2 at 2.39 to 2.46 and 2 at 2.84 to 3.10 Å)", "O10": "2 Mn at 1.86 and 1.92 Å (148° apart) and 2 Ca at 2.42 Å", "O12 and O13": "2 Mn at 1.90 to 1.94 Å (171 to 177° apart), 3 Ca at 2.52 to 2.78 Å and 1 Sr at 2.63 to 2.68 Å"}, "shortest_distances_of_other_pairs_Å": {"Ca–Mn": 3.17, "Sr–Mn": 3.23, "Mn–Mn": 3.55, "Ca–Ca": 3.59, "Sr–Ca": 3.63, "Sr–Sr": 3.74}, "lowest_mixture_of_other_formulas": [{"formula": "Ca2MnO4", "space_group": "I4_1/acd", "share_of_atoms": 0.314, "formation_energy_eV_per_atom": -2.784, "structure_is_from": "the Materials Project"}, {"formula": "SrMnO3", "space_group": "C222_1", "share_of_atoms": 0.256, "formation_energy_eV_per_atom": -2.551, "structure_is_from": "the Materials Project"}, {"formula": "Ca2Mn3O8", "space_group": "C2/m", "share_of_atoms": 0.25, "formation_energy_eV_per_atom": -2.432, "structure_is_from": "the Materials Project"}, {"formula": "CaMn2O4", "space_group": "Pbcm", "share_of_atoms": 0.179, "formation_energy_eV_per_atom": -2.469}], "energy_above_that_mixture_meV_per_atom": 56}, "structure": {"cell": {"a": 7.487, "b": 7.668, "c": 7.448}, "sites": [["Sr", "2g", 0, 0.244, 0.0001], ["Ca", "2g", 0, 0.243, 0.4871], ["Ca", "2h", 0.5, 0.2438, 0.4842], ["Ca", "2h", 0.5, 0.2469, 0.002], ["Mn", "2e", 0.2502, 0, 0.7418], ["Mn", "2e", 0.2531, 0, 0.2461], ["Mn", "2f", 0.2496, 0.5, 0.2488], ["Mn", "2f", 0.263, 0.5, 0.7361], ["O", "1a", 0, 0, 0.286], ["O", "1a", 0, 0, 0.6952], ["O", "1b", 0, 0.5, 0.2011], ["O", "1c", 0.5, 0, 0.1973], ["O", "1c", 0.5, 0, 0.7908], ["O", "1d", 0.5, 0.5, 0.2954], ["O", "1d", 0.5, 0.5, 0.6774], ["O", "2e", 0.2148, 0, 0.9933], ["O", "2e", 0.3006, 0, 0.495], ["O", "2f", 0.1867, 0.5, 0.4981], ["O", "2f", 0.2879, 0.5, 0.9903], ["O", "4i", 0.2371, 0.2533, 0.7394], ["O", "4i", 0.2565, 0.2499, 0.2505]], "relaxed_in": "r²SCAN+U (U = 1.7 eV on Mn)", "before_relaxation": {"source": "a calculated one from the Materials Project", "space_group": "Pmm2", "cell": {"a": 7.641, "b": 7.793, "c": 7.573}, "sites": [["Sr", "2g", 0, 0.241, 0], ["Ca", "2g", 0, 0.2444, 0.4915], ["Ca", "2h", 0.5, 0.2434, 0.4763], ["Ca", "2h", 0.5, 0.2458, 0.0048], ["Mn", "2e", 0.2501, 0, 0.742], ["Mn", "2e", 0.2519, 0, 0.2469], ["Mn", "2f", 0.2496, 0.5, 0.2454], ["Mn", "2f", 0.2661, 0.5, 0.7347], ["O", "1a", 0, 0, 0.2914], ["O", "1a", 0, 0, 0.6892], ["O", "1b", 0, 0.5, 0.1889], ["O", "1c", 0.5, 0, 0.197], ["O", "1c", 0.5, 0, 0.7985], ["O", "1d", 0.5, 0.5, 0.2993], ["O", "1d", 0.5, 0.5, 0.6658], ["O", "2e", 0.2117, 0, 0.9951], ["O", "2e", 0.3072, 0, 0.4961], ["O", "2f", 0.1829, 0.5, 0.4955], ["O", "2f", 0.3008, 0.5, 0.9891], ["O", "4i", 0.2275, 0.2559, 0.7405], ["O", "4i", 0.2581, 0.2499, 0.2501]]}}, "notes_on_the_results": {"notes": ["Through its 11 O, Sr shares faces with 2 Sr, 4 Ca and 6 Mn, edges with 2 Mn, and corners with 11 Ca. Through its 11 O, Ca1 shares faces with 2 Sr, 4 Ca and 6 Mn, edges with 2 Mn, and corners with 3 Sr and 6 Ca. Through its 10 O, Ca2 shares faces with 5 Ca and 4 Mn, edges with 1 Ca and 4 Mn, and corners with 4 Sr and 6 Ca. Through its 12 O, Ca3 shares faces with 2 Sr, 4 Ca and 8 Mn, and corners with 4 Sr and 8 Ca. Through their 6 O, Mn1 and Mn2 each share faces with 2 Sr and 6 Ca, and corners with 6 Mn (Mn–O–Mn 158 to 177°). Through its 6 O, Mn3 shares faces with 2 Sr and 4 Ca, edges with 2 Ca, and corners with 6 Mn (Mn–O–Mn 148 to 177°). Through its 5 O, Mn4 shares faces with 2 Ca, edges with 2 Sr and 4 Ca, and corners with 5 Mn (Mn–O–Mn 148 to 171°).", "No other structure of this formula was found to lie lower.", "The magnetic order is undecided, since the lowest states are too close to rank with confidence.", "In its magnetic order, a distortion shifts atoms by up to 0.03 Å, which is averaged out in the structure that is given. Before that averaging, half of Mn4 has 5 O at 1.79 to 1.91 Å and half has 5 O (2 at 1.86, 1 at 1.90 and 2 at 1.91 Å).", "Occupations of the d shells' natural orbitals, out of 1 for each spin, with U = 1.7 eV on Mn: half of Mn1, majority 1.00, 0.99 × 2, 0.57, 0.49 and minority 0.30, 0.26, 0.14 × 2, 0.13; half of Mn1, majority 0.99 × 3, 0.46, 0.44 and minority 0.33, 0.32, 0.16 × 2, 0.15; Mn2, majority 1.00, 0.99 × 2, 0.58, 0.49 and minority 0.29, 0.27, 0.14 × 2, 0.13; Mn3, majority 1.00 × 2, 0.99, 0.59, 0.50 and minority 0.28, 0.26, 0.13 × 2, 0.12. Other sites are left out.", "The electrons with a U may settle in several states, and this is the lowest that a search found in this cell.", "The crystal comes out as a metal with its U, which suits insulators: a U favours moments, and an order of charges or orbitals that would open a gap can be missed."]}, "run_times": {"relaxation_and_ground_state": ["The learned potential PET-OMat, first guess at the structure, which DFT may not use (39 atoms): 10 s on 4 vCPUs (Intel Xeon).", "r²SCAN+U single point, 73 runs (spin-polarised): from 9 s (39 atoms, 16 k-points, light settings) to 2.5 min (39 atoms, 200 k-points) on 16 vCPUs (AMD EPYC), summing to 61 min.", "r²SCAN+U search for the lowest filling of the orbitals, 2 runs (39 atoms, 8 k-points, spin-polarised, light settings): 53 s to 2.4 min each on 4 vCPUs (AMD EPYC).", "r²SCAN+U relaxation, 7 runs (39 atoms, spin-polarised): from 1.8 min (96 k-points, 6 steps) to 3.6 min (96 k-points, 14 steps) on 16 vCPUs (AMD EPYC), summing to 20 min.", "r²SCAN+U single point (39 atoms, 72 k-points, light settings): 75 s on 16 vCPUs (AMD EPYC).", "r²SCAN+U single point with band energies, 2 runs (39 atoms, 200 k-points, spin-polarised): 3.0 min (bands at 31 k-points) and 5.3 min (bands at 180 k-points) on 16 vCPUs (AMD EPYC).", "Together these used 24 vCPU-hours."]}}